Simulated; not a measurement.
{"fragment": "CCCHCC", "formula": "C5H", "face": "ScSi(010)", "about": "Part of a network of reactions for the thermal atomic layer deposition of ScSi on itself. The slab was cut from the crystal at rev-vdW-DF2's lattice (a = 3.975, b = 9.870, c = 3.658 Å), and is 7.6 Å thick, with its lowest 50% of atoms held and Sc and Si outermost. In rev-vdW-DF2 it had the lowest surface energy of 26 endings of 9 low-index faces that aren't polar, each in its smallest cell, at chemical potentials midway between those of the film's equilibria with its two neighbouring solids. In rev-vdW-DF2's tests of this slab with Cl, CO and an adatom, a finer k-mesh than the energies' moved an energy of adsorption by up to 0.01 eV (0.6%), a wider cell (where the site was the same) by 0.007 eV (0.3%), and more held layers by 0.02 eV (1.1%), where the percentages are of those energies' mean size. Its low work function can bring the program's warning of density in the vacuum, but 7.5 Å more vacuum moved the energies of HN(CH₃)₂, CH₃ and Br by at most 0.001 eV (0.1% of their binding).", "method": "Plane-wave PAW DFT. rev-vdW-DF2 made the structures and vibrations, from starts that learned potentials proposed, and r²SCAN+rVV10, optB88-vdW and RPBE are single points on those structures. optB88-vdW is close kin to rev-vdW-DF2, so their agreement shows little, and RPBE has no dispersion, so it binds large fragments too weakly. A star marks what is adsorbed. Each fragment is alone in its cell on a clean face, where a film that grows is crowded and rough. Energies are electronic, with no zero-point energy unless they say so. The slab is Sc32Si32, with its lowest 32 atoms held, in a cell of 1.16 nm² by 25 Å, with a dipole correction. Its k-mesh is 2×2 shifted for structures and 3×3 for energies, which are extrapolated from a Gaussian smearing of 0.2 eV. Each energy had a search for lower electronic states. rev-vdW-DF2's also tested for a magnet, and the other methods have spin only where it found one. Free molecules and solids were relaxed in rev-vdW-DF2 too, in cells and meshes of their own, and each method has one cutoff for them and the slab. Atoms count as bonded within 1.22 times the sum of their covalent radii plus 0.1 Å, and hollows of different stacking aren't told apart. Wavenumbers are with the slab held still, so by the reduced mass the stretch of a bond to one of its atoms is too low, by up to about half where that atom is much the lighter.", "search": "The learned potential PET-MAD relaxed 112 starts, which were made by docking it at random sites. It then tried 96 changes to the lowest. Another learned potential relaxed 144 more starts. DFT relaxed 5 of the proposed structures.", "known_errors": ["Against 9 binding energies of H, O and small molecules on Ru, Rh and Ir, derived from measurements, the mean absolute error was 0.33 eV (29% of the mean size) in rev-vdW-DF2, 0.49 (43%) in r²SCAN+rVV10, 0.33 (29%) in optB88-vdW and 0.29 (25%) in RPBE. In rev-vdW-DF2, all of them were too strong. RPBE's error is mostly that of NH₃ and two alkanes, which it binds too weakly or not at all. In rev-vdW-DF2, 7 differences between them of over 0.2 eV (0.61 on average) were 25% off, and 100% had the right sign. So rev-vdW-DF2 missed our pass mark (0.2 eV and 25%, with differences under 50% off and 85% right in sign). Trends between faces are barely tested. No measured case had a halogen, a precursor or a large ligand, or was on Mo or a compound.", "A random 75 early fragments were searched again, about three times as hard and from another seed. In rev-vdW-DF2 that found a state over 0.1 eV lower (3% of a mean formation energy) in 6 of them, by at most 0.8 eV. The larger ones among them had had about 50 to 65 starts on PET-MAD, where later ones have 112."], "first_starts_that_became_something_else_on_PET-MAD": {"cyclo[CCCCCH]*": 1}, "formation_energy_eV": {"reaction": "5 CH4(g) → CCCHCC* + 9.5 H2(g)", "rev-vdW-DF2": 7.59, "r²SCAN+rVV10": 8.48, "optB88-vdW": 7.37, "RPBE": 8.88, "range": "1.51 eV, 19% of their mean size (1.11 eV without RPBE)", "signs": "agree"}, "in_rev-vdW-DF2": {"bonded": "C to 2 Sc and 1 Si; C to 2 Sc (×2); C to 1 Sc (×2)", "bonds_to_the_slab_Å": {"C1–Si(s)": [1.95], "C1–Sc(s)": [2.18, 2.46], "C2–Sc(s)": [2.38, 2.56], "C3–Sc(s)": [2.45], "C5–Sc(s)": [2.33], "C6–Sc(s)": [2.25, 2.48]}, "own_bonds_Å": {"C1–C2": 1.38, "C2–C3": 1.41, "C3–H4": 1.1, "C3–C5": 1.41, "C5–C6": 1.26}, "bader_charge_e": -2.73, "bader_charges_e": {"C1": -1.25, "C2": -0.49, "C3": -0.08, "H4": 0.02, "C5": -0.49, "C6": -0.45}, "work_function_eV": {"clean": 2.93, "with_it": 3.73}, "d_band_centre_of_the_bonded_atoms_when_clean_eV": 1.38, "largest_move_of_a_slab_atom_Å": 0.31, "wavenumbers_cm-1": "149 183 215 255 279 302 321 377 483 550 622 756 935 1071 1270 1397 1891 2956", "poses_and_their_eV_above_it_on_the_structures_mesh": [["C to 2 Sc and 1 Si; C to 2 Sc (×2); C to 1 Sc (×2)", 0.0], ["C to 2 Sc (×2); C to 1 Sc (×2); C to 2 Sc and 1 Si", 0.07], ["C to 4 Sc and 1 Si; C to 2 Sc (×2); C to 1 Sc (×2)", 0.11], ["C to 2 Sc (×2); C to 1 Sc (×3)", 0.22], ["C to 2 Sc (×2); C to 1 Sc (×3)", 0.31]], "structure_Å": "C1 0.00 0.00 1.09; C2 -0.36 -1.27 1.51; C3 0.13 -2.26 2.38; H4 0.99 -2.04 3.03; C5 -0.44 -3.55 2.35; C6 -0.96 -4.58 1.84; Si(s) 0.40 -0.59 -0.72; Sc(s) -2.19 -0.57 0.14; Sc(s) 0.12 1.95 0.12; Sc(s) 0.41 -3.33 0.19; Sc(s) -1.85 -5.86 0.21"}, "run_times": ["a search for a fragment's poses with the learned potential PET-MAD (70 atoms): 482 s on 16 vCPUs (AMD EPYC).", "relaxations with a learned potential, and not DFT (70 atoms): 28 s on one shared H100.", "rev-vdW-DF2 relaxation of a slab, 6 runs (64 to 70 atoms): 66 to 229 s each on 16 vCPUs (AMD EPYC, Intel Xeon).", "rev-vdW-DF2 single point on a slab, with a search for lower electronic states, 3 runs (64 to 70 atoms): 26 to 242 s each on 16 vCPUs (AMD EPYC, Intel Xeon).", "r²SCAN+rVV10 single point on a slab, with a search for lower electronic states, 2 runs (64 to 70 atoms): 99 to 212 s each on 16 vCPUs (AMD EPYC, Intel Xeon).", "optB88-vdW single point on a slab, with a search for lower electronic states, 2 runs (64 to 70 atoms): 34 to 53 s each on 16 vCPUs (AMD EPYC, Intel Xeon).", "RPBE single point on a slab, with a search for lower electronic states, 2 runs (64 to 70 atoms): 45 to 48 s each on 16 vCPUs (AMD EPYC, Intel Xeon).", "rev-vdW-DF2 force constants of an adsorbate by finite differences in the DFT code (70 atoms): 488 s on 16 vCPUs (AMD EPYC)."]}